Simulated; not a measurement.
{"formula": "HfO2", "space_group": "P4_2/nmc", "property": "electric field gradients and quadrupole couplings", "method": {"name": "r²SCAN", "program": "dft", "known_error": "In our tests on 74 crystals, 83 quadrupole couplings of various elements lay typically 10% from the measured ones, and within 25% four times in five, though small ones can be far off."}, "notes": ["The gradients are for atoms at rest. Vzz is the tensor's principal value of largest size. A coupling is the size of eQVzz/h, for the isotope's tabulated quadrupole moment Q (Stone, IAEA, INDC(NDS)-0833, 2021).", "Spin–orbit coupling is left out, which can move the gradients at and beside Hf. In our tests it moved some heavy elements' by next to nothing, and Bi's in Bi₂Se₃ by over half.", "The remaining notes are on the crystal's structure and ground state.", "The gap in r²SCAN is typically 20 to 30% too narrow, by our tests."], "structure": {"origin_choice": 2, "cell": {"a": 3.577, "c": 5.202}, "sites": [["Hf", "2a", 0.75, 0.25, 0.75], ["O", "4d", 0.25, 0.25, 0.0539]], "relaxed_in": "r²SCAN", "starting_structure": "a calculated one from the Materials Project"}, "values": {"sites": {"Hf": {"Vzz_1e21_V_per_m2": 15.5, "asymmetry": 0.0, "isotope": "177Hf", "quadrupole_coupling_size_MHz": 1264, "highest_NQR_line_MHz": 271}, "O": {"Vzz_1e21_V_per_m2": 0.86, "asymmetry": 0.23, "Vzz_axis": "at right angles to c", "isotope": "17O", "quadrupole_coupling_size_MHz": 0.532, "highest_NQR_line_MHz": 0.158}}}, "ground_state": {"method": "r²SCAN", "program": "dft", "energy_above_hull_meV_per_atom": 48, "magnetic_order": "none"}, "notes_on_the_results": {"notes": ["By Löwdin's projections, O's p orbital along the axis of Vzz holds 1.67 electrons, and the two across it 1.67 each on average. These counts move charge from anions to cations, so they compare only between sites with like neighbours, and to about 0.03 electron. So small an imbalance says little about the gradient.", "The remaining notes are on the crystal's structure and ground state.", "The crystal lies 48 meV per atom above another structure of this formula, a measured one (COD 1528988) in space group P2_1/c."]}, "run_times": {"this_property": ["r²SCAN single point with electric field gradients (6 atoms, 576 k-points): 10 s on 4 vCPUs (AMD EPYC).", "r²SCAN single point (6 atoms, 576 k-points): 4 s on 4 vCPUs (AMD EPYC).", "Together these used 56 vCPU-seconds."]}}